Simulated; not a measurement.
{"subject": "Diffusion of Zr in place of Ti, with one Ti vacancy, along the (113) twin boundary of TiSi2 (C54)", "series": ["Vacancies, alone or with a guest, diffusing along the (113) twin boundary of TiSi2 (C54), in which the moving element changes", "Diffusion of Zr in place of Ti, with one Ti vacancy, along grain boundaries of TiSi2 (C54), in which the boundary changes"], "method": "Plane-wave PAW r²SCAN, at a cutoff of 360 eV, with no spin–orbit coupling, zero-point energy, tunnelling or entropy. The periodic cell has 144 sites and one defect, 8.3 Å from its images. Its size is fixed, as are the atoms at its second boundary, 14.3 Å away. The perfect crystal's cell has 96 sites, and meshes that are about as dense. A learned potential proposed the defect's forms and the hops between them, some of several atoms at once, within about 4.5 Å of the boundary. An optimiser of ours then relaxed on r²SCAN's forces the forms that might be lowest, and the forms and saddles of the lowest routes, aiming at 0.03 eV/Å, on 5 k-points and with a Gaussian smearing of 0.25 eV. Those runs had no spin. It passed by those of the host's hops that the potential, corrected by the case's DFT results, put about 0.3 eV or more under their route's top. For some lesser hop it found only a path that stays under the route's top, and no saddle. Hops in which atoms pass from site to site in a ring round the cell, or that take an antisite about half its width from the rest of the defect, were left out. Each relaxed hop was traced from end to end, in steps that move no atom by more than about 1 Å, so a short one may have no points but its ends and its top. No frequencies were calculated. Each energy is a single point on 28 k-points, with a search for lower electronic states, extrapolated from a smearing of 0.15 eV. There the program solves a few k-points and interpolates to the rest, and the search's trials take a coarser mesh. The other methods are such single points on r²SCAN's deciding structures, on 28 k-points, scaled to their own volume of TiSi2: PBEsol (330 eV, lengths × 0.996) and RPBE (330 eV, lengths × 1.0114). Lengths, charges and moments are r²SCAN's. A route is a chain of hops that carries Zr on without end, at least partly along the named direction, and its migration barrier is its highest point over that defect's lowest form. A guest and its vacancy or extra atom travel together, within about half the cell's width, so routes on which they part are left out. Of the host's atoms only Ti was sent from site to site, so forms and routes with antisites weren't sought, though any that turned up count. They could raise or lower the barrier. Each migration barrier counts from the lowest state in its own cell, so where the boundary binds the mover it can have a higher one than the crystal and still carry more.", "known_errors": "In random cases without a gap, a second search, twice as hard and on another potential, changed the easiest direction's value by 0.03 eV on average (2% of the mean value), and by over 0.1 eV in 4 of 32, and the other direction's by 0.02 eV on average (1% of the mean value), and by over 0.1 eV in 3 of 32. In tests, mostly of metals' grain boundaries, a new search in a cell of about twice the area changed the easiest direction's value by 0.15 eV on average (8% of the mean value), and by over 0.1 eV in 7 of 12, and the other direction's by 0.13 eV on average (6% of the mean value), and by over 0.1 eV in 3 of 11. One ordered boundary or interface at 0 K isn't a real one, which is more disordered and has many routes. ", "lab_check": "Too few measurements could be compared to pass or fail our migration barriers in conducting compounds. The mean error of r²SCAN was 1.56 eV for 3 loosely measured activation energies of guests in films of TiN (205% of their size, with all of ours too high). Such measurements disagree widely, and a film may have open gaps between its grains.", "clean_boundary": {"method": "r²SCAN", "crystal": "C54", "disorientation_deg": 68.98, "energy_J_m2": 1.369, "excess_volume_A": 0.21, "roomiest_hole_radius_A": 2.13, "roomiest_hole_radius_in_the_bulk_A": 1.74, "repeat_in_coincidence_cells": 1, "found_by": "A search of 7,218 trials on interatomic potentials, ranked by the learned PET-MAD, varied the grains' slide, the boundary's number of atoms and its repeat, at the crystal's composition. r²SCAN relaxed the lowest candidates, and this is the lowest of those that ended soundly, or the simplest that ties with it. Another form lies within 3% of its energy."}, "doubts": ["At the boundary a lone Ti vacancy's lowest route passes through antisites in r²SCAN. Those weren't sought systematically beside the guest, so the guest's barrier may be too high, and its values don't compare with that vacancy's.", "Some of these results are doubtful; see the notes after them."], "in_the_perfect_crystal": [{"defect": "Zr in place of Ti, with one Ti vacancy", "searched": {"PET-MAD": {"starts": 30, "forms": 30, "paths": 143}, "r²SCAN": {"forms": 11, "paths": 3, "further_tops_looked_at": 10}}, "forms": [{"form": "A", "Zr": {"neighbours_A": {"Si": [2.62, 2.63, 2.63, 2.64, 2.78, 2.82, 2.82, 2.83, 2.85, 2.87], "Ti": [3.17, 3.17, 3.19, 3.25]}, "next_atom_beyond_those_A": 4.14, "Voronoi_volume_A3": 15.2, "from_the_nearest_Ti_site_A": 0.06, "Bader_charge_e": 1.31}, "emptiest_Ti_site_before_it_was_emptied": {"neighbours_A": {"Si": [2.55, 2.55, 2.55, 2.55, 2.74, 2.74, 2.74, 2.74, 2.78, 2.78], "Ti": [3.19, 3.19, 3.19, 3.19]}, "next_atom_beyond_those_A": 4.18, "Voronoi_volume_A3": 14.0}, "nearest_atom_to_that_site_now_A": 2.39, "Zr_to_that_A": 4.59, "over_the_lowest_form_eV": {"r²SCAN": 0.0}}, {"form": "B", "Zr": {"neighbours_A": {"Si": [2.61, 2.63, 2.64, 2.72, 2.77, 2.78, 2.8, 2.81, 2.83, 2.85], "Ti": [3.17, 3.18, 3.21, 3.21]}, "next_atom_beyond_those_A": 4.17, "Voronoi_volume_A3": 15.1, "from_the_nearest_Ti_site_A": 0.03, "Bader_charge_e": 1.3}, "emptiest_Ti_site_before_it_was_emptied": {"neighbours_A": {"Si": [2.55, 2.55, 2.55, 2.55, 2.74, 2.74, 2.74, 2.74, 2.78, 2.78], "Ti": [3.19, 3.19, 3.19, 3.19]}, "next_atom_beyond_those_A": 4.18, "Voronoi_volume_A3": 14.0}, "nearest_atom_to_that_site_now_A": 2.32, "Zr_to_that_A": 4.86, "over_the_lowest_form_eV": {"r²SCAN": 0.03}}, {"form": "C", "Zr": {"neighbours_A": {"Si": [2.62, 2.63, 2.63, 2.63, 2.82, 2.82, 2.82, 2.82, 2.84, 2.84], "Ti": [3.18, 3.18, 3.18, 3.18]}, "next_atom_beyond_those_A": 4.19, "Voronoi_volume_A3": 15.1, "from_the_nearest_Ti_site_A": 0.0, "Bader_charge_e": 1.29}, "emptiest_Ti_site_before_it_was_emptied": {"neighbours_A": {"Si": [2.55, 2.55, 2.55, 2.55, 2.74, 2.74, 2.74, 2.74, 2.78, 2.78], "Ti": [3.19, 3.19, 3.19, 3.19]}, "next_atom_beyond_those_A": 4.18, "Voronoi_volume_A3": 14.0}, "nearest_atom_to_that_site_now_A": 2.43, "Zr_to_that_A": 4.78, "over_the_lowest_form_eV": {"r²SCAN": 0.05}}, {"form": "D", "Zr": {"neighbours_A": {"Si": [2.59, 2.61, 2.73, 2.77, 2.8, 2.81]}, "next_atom_beyond_those_A": 3.31, "Voronoi_volume_A3": 20.1, "from_the_nearest_Ti_site_A": 2.2, "Bader_charge_e": 1.42}, "emptiest_Ti_site_before_it_was_emptied": {"neighbours_A": {"Si": [2.55, 2.55, 2.55, 2.55, 2.74, 2.74, 2.74, 2.74, 2.78, 2.78], "Ti": [3.19, 3.19, 3.19, 3.19]}, "next_atom_beyond_those_A": 4.18, "Voronoi_volume_A3": 14.0}, "nearest_atom_to_that_site_now_A": 2.42, "Zr_to_that_A": 2.45, "host_atoms_well_off_their_sites": 4, "over_the_lowest_form_eV": {"r²SCAN": 3.6}}], "main_hops": [{"hop": 1, "between_forms": ["D", "A"], "atoms_that_move_A": [["Zr", 2.14], ["Si", 1.45], ["Si", 1.37], ["Si", 1.1], ["Si", 0.99]], "Zr_at_the_top": {"neighbours_A": {"Si": [2.56, 2.61, 2.66, 2.67]}, "next_atom_beyond_those_A": 2.96, "Voronoi_volume_A3": 19.0, "Bader_charge_e": 1.39}, "top_over_its_two_ends_eV": {"r²SCAN": [0.21, 3.81]}, "top_over_the_lowest_form_eV": {"r²SCAN": 3.81}}, {"hop": 2, "between_forms": ["A", "C"], "atoms_that_move_A": [["Ti", 3.29]], "Ti_at_the_top": {"neighbours_A": {"Si": [2.39, 2.4, 2.47, 2.47]}, "next_atom_beyond_those_A": 3.02, "Voronoi_volume_A3": 17.8, "Bader_charge_e": 1.2}, "top_over_its_two_ends_eV": {"r²SCAN": [3.91, 3.86]}, "top_over_the_lowest_form_eV": {"r²SCAN": 3.91}}], "lowest_route_in_any_direction": {"hops_in_a_repeat": 8, "repeat_A": 5.92, "highest_hop": 2, "migration_barrier_eV": {"r²SCAN": 3.91, "PBEsol": 3.89, "RPBE": 3.63}}}], "at_the_boundary": [{"defect": "Zr in place of Ti, with one Ti vacancy", "searched": {"PET-MAD": {"starts": 126, "forms": 259, "paths": 496}, "r²SCAN": {"forms": 59, "paths": 15, "further_tops_looked_at": 16}}, "forms": [{"form": "A", "Zr": {"height_A": 1.05, "neighbours_A": {"Si": [2.74, 2.77, 2.79, 2.8, 2.8, 2.81, 2.83, 2.88, 2.96, 3.23, 3.23], "Ti": [3.15, 3.24, 3.26, 3.48]}, "next_atom_beyond_those_A": 3.98, "Voronoi_volume_A3": 17.2, "from_the_nearest_Ti_site_A": 0.32, "Bader_charge_e": 1.43}, "emptiest_Ti_site_before_it_was_emptied": {"height_A": 1.2, "neighbours_A": {"Si": [2.51, 2.51, 2.54, 2.63, 2.64, 2.65, 2.68, 2.86]}, "next_atom_beyond_those_A": 3.15, "Voronoi_volume_A3": 15.1}, "nearest_atom_to_that_site_now_A": 1.45, "Zr_to_that_A": 3.13, "host_atoms_well_off_their_sites": 3, "over_the_lowest_form_eV": {"r²SCAN": 0.0}}, {"form": "B", "Zr": {"height_A": 1.81, "neighbours_A": {"Si": [2.61, 2.66, 2.7, 2.7, 2.77, 2.79, 2.84, 2.86, 2.86, 3.05], "Ti": [3.03, 3.22, 3.3]}, "next_atom_beyond_those_A": 3.8, "Voronoi_volume_A3": 16.3, "from_the_nearest_Ti_site_A": 0.15, "Bader_charge_e": 1.34}, "emptiest_Ti_site_before_it_was_emptied": {"height_A": 1.2, "neighbours_A": {"Si": [2.51, 2.51, 2.54, 2.63, 2.64, 2.65, 2.68, 2.86]}, "next_atom_beyond_those_A": 3.15, "Voronoi_volume_A3": 15.1}, "nearest_atom_to_that_site_now_A": 1.58, "Zr_to_that_A": 4.07, "host_atoms_well_off_their_sites": 3, "over_the_lowest_form_eV": {"r²SCAN": 0.79}}, {"form": "C", "Zr": {"height_A": 1.01, "neighbours_A": {"Si": [2.65, 2.67, 2.7, 2.83, 2.86, 2.89, 2.94, 3.12, 3.16], "Ti": [3.2, 3.24, 3.29, 3.34]}, "next_atom_beyond_those_A": 3.79, "Voronoi_volume_A3": 18.5, "from_the_nearest_Ti_site_A": 0.22, "Bader_charge_e": 1.38}, "emptiest_Ti_site_before_it_was_emptied": {"height_A": 1.96, "neighbours_A": {"Si": [2.47, 2.54, 2.59, 2.59, 2.62, 2.71, 2.73, 2.79, 2.8, 2.91], "Ti": [3.12, 3.13, 3.23]}, "next_atom_beyond_those_A": 4.03, "Voronoi_volume_A3": 14.3}, "nearest_atom_to_that_site_now_A": 1.37, "Zr_to_that_A": 4.06, "host_atoms_well_off_their_sites": 4, "over_the_lowest_form_eV": {"r²SCAN": 1.76}}], "main_hops": [{"hop": 1, "between_forms": ["one that isn't listed", "one that isn't listed"], "atoms_that_move_A": [["Ti", 4.74]], "Ti_at_the_top": {"height_A": 0.86, "neighbours_A": {"Si": [2.43, 2.47, 2.52, 2.54, 2.56]}, "next_atom_beyond_those_A": 3.04, "Voronoi_volume_A3": 17.8, "Bader_charge_e": 1.21}, "top_over_the_lowest_form_eV": {"r²SCAN": 3.39}}, {"hop": 2, "between_forms": ["B", "C"], "atoms_that_move_A": [["Zr", 3.96], ["Si", 2.24], ["Si", 1.53], ["Si", 1.46]], "Zr_at_the_top": {"height_A": 0.92, "neighbours_A": {"Si": [2.63, 2.66, 2.68, 2.93, 3.0, 3.08], "Ti": [2.96]}, "next_atom_beyond_those_A": 3.33, "Voronoi_volume_A3": 20.6, "Bader_charge_e": 1.35}, "top_over_its_two_ends_eV": {"r²SCAN": [2.65, 1.68]}, "top_over_the_lowest_form_eV": {"r²SCAN": 3.44}}], "lowest_route_along_[1-10]": {"highest_hop": 2, "migration_barrier_eV": {"r²SCAN": 3.44, "PBEsol": 3.79, "RPBE": 3.41}}, "lowest_route_along_the_normal_to_[1-10]": {"highest_hop": 2, "migration_barrier_eV": {"r²SCAN": 3.44, "PBEsol": 3.79, "RPBE": 3.41}}}], "result": {"in the perfect crystal": {"migration_barrier_eV": {"r²SCAN": 3.91, "PBEsol": 3.89, "RPBE": 3.63}}, "along [1-10]": {"migration_barrier_eV": {"r²SCAN": 3.44, "PBEsol": 3.79, "RPBE": 3.41}}, "along the normal to [1-10]": {"migration_barrier_eV": {"r²SCAN": 3.44, "PBEsol": 3.79, "RPBE": 3.41}}, "segregation_energy_eV_negative_if_bound": {"r²SCAN": -2.27, "PBEsol": -2.17, "RPBE": -1.98}, "easiest_top_over_the_lowest_state_in_the_perfect_crystal_eV": {"r²SCAN": 1.17, "PBEsol": 1.61, "RPBE": 1.43}, "easiest_direction_less_the_perfect_crystal_eV": {"r²SCAN": -0.47, "PBEsol": -0.11, "RPBE": -0.22}, "agreement": "The methods agree on the sign. In r²SCAN, PBEsol and RPBE the migration barrier is lower along the boundary. They span 0.36 eV, or 77% of the largest.", "with_the_segregation_energy_counted": {"about": "That difference plus the segregation energy is the change in the activation energy of the flux that this defect carries, while it's dilute and in equilibrium with the perfect crystal. A strongly bound one soon fills its sites, and then gains less. Another defect may carry more.", "easiest_direction_less_the_perfect_crystal_eV": {"r²SCAN": -2.73, "PBEsol": -2.28, "RPBE": -2.2}, "agreement": "The methods agree on the sign. In r²SCAN, PBEsol and RPBE that flux has a lower activation energy along the boundary. They span 0.53 eV, or 19% of the largest."}, "log10_rates": {"about": "The common logarithm of (kT/h) exp(−E/kT), per second, with that migration barrier as E. The prefactor is assumed, and entropies and correlation are left out, so it may be off by a few powers of ten. It's for a defect that is already there.", "at_100_C": {"easiest direction": {"r²SCAN": -33.6, "PBEsol": -38.3, "RPBE": -33.2, "spread": 5.1}, "perfect crystal": {"r²SCAN": -39.9, "PBEsol": -39.6, "RPBE": -36.1, "spread": 3.8}}, "at_400_C": {"easiest direction": {"r²SCAN": -12.6, "PBEsol": -15.2, "RPBE": -12.4, "spread": 2.8}, "perfect crystal": {"r²SCAN": -16.1, "PBEsol": -16.0, "RPBE": -14.0, "spread": 2.1}}}}, "structures": {"of": "Zr in place of Ti, with one Ti vacancy, at the boundary, relaxed in r²SCAN", "cell_A": [[9.5151, 0.0, 0.0], [3.6002, 7.5218, 0.0], [0.0, 0.0, 28.5201]], "boundary_at_z_A": 14.26, "symbols": "Si Si Si Si Si Si Si Si Si Si Si Si Ti Ti Ti Ti Ti Ti Ti Ti Si Si Si Si Si Si Si Si Si Si Si Si Si Si Si Si Si Si Si Si Si Si Si Si Si Si Si Si Si Si Si Si Si Si Si Si Si Si Si Si Si Si Si Si Si Si Si Si Si Si Si Si Si Si Si Si Si Si Si Si Si Si Si Si Si Si Si Si Si Si Si Si Si Si Si Si Si Si Si Si Si Si Si Si Ti Ti Ti Ti Ti Ti Ti Ti Ti Ti Ti Ti Ti Ti Ti Ti Ti Ti Ti Ti Ti Ti Ti Ti Ti Ti Ti Ti Ti Ti Ti Ti Ti Ti Ti Ti Ti Ti Zr", "lowest_form_A": [[0.09, 6.03, 0.62], [2.33, 2.71, 0.8], [2.41, 7.12, 0.99], [1.09, 3.11, 26.73], [-0.12, 5.99, 26.88], [1.19, 0.91, 28.02], [4.85, 6.03, 0.62], [7.09, 2.71, 0.8], [7.17, 7.12, 0.99], [5.85, 3.11, 26.73], [4.64, 5.99, 26.88], [5.94, 0.91, 28.02], [-0.02, 3.61, 1.32], [1.09, 0.76, 1.96], [3.6, 1.86, 27.32], [2.4, 4.92, 28.02], [4.74, 3.61, 1.32], [5.85, 0.76, 1.96], [8.36, 1.86, 27.32], [7.16, 4.92, 28.02], [2.34, 4.87, 2.14], [3.52, 1.9, 2.77], [0.02, 5.92, 3.02], [1.16, 3.08, 3.52], [1.11, 0.72, 4.5], [1.15, 5.33, 5.14], [3.55, 1.82, 5.28], [3.57, 6.45, 5.86], [3.49, 4.13, 6.86], [-0.1, 1.21, 7.46], [1.19, 5.23, 7.65], [2.36, 2.33, 8.23], [2.27, 0.02, 9.21], [2.31, 4.64, 9.85], [-0.01, 1.08, 9.98], [-0.01, 5.76, 10.55], [-0.14, 3.51, 11.59], [1.16, 0.28, 12.23], [2.28, 4.49, 12.48], [3.59, 2.02, 13.09], [3.64, 6.14, 13.83], [5.11, 0.88, 15.23], [1.17, 4.96, 14.97], [1.26, 0.43, 15.26], [1.32, 2.66, 16.36], [0.14, 5.67, 17.02], [3.57, 1.58, 17.16], [2.5, 4.46, 17.72], [2.52, 6.77, 18.74], [2.49, 2.17, 19.34], [0.07, 5.7, 19.52], [0.05, 1.07, 20.08], [0.1, 3.39, 21.09], [3.68, 6.3, 21.67], [2.4, 2.3, 21.86], [1.23, 5.2, 22.42], [1.29, 7.51, 23.43], [1.27, 2.89, 24.05], [3.59, 6.43, 24.2], [3.57, 1.8, 24.78], [3.62, 4.06, 25.83], [2.4, 7.06, 26.36], [7.1, 4.87, 2.14], [8.28, 1.9, 2.77], [4.78, 5.93, 3.02], [5.91, 3.08, 3.52], [5.86, 0.72, 4.5], [5.91, 5.34, 5.13], [8.31, 1.82, 5.28], [8.33, 6.45, 5.86], [8.27, 4.14, 6.87], [4.67, 1.23, 7.43], [5.92, 5.25, 7.61], [7.13, 2.33, 8.18], [7.05, 0.02, 9.23], [7.06, 4.62, 9.71], [4.71, 1.15, 9.92], [4.77, 5.74, 10.65], [4.75, 3.39, 11.5], [5.8, 0.53, 12.06], [6.97, 4.52, 12.15], [8.47, 1.58, 12.61], [6.74, 7.16, 13.83], [8.45, 1.55, 14.93], [6.19, 4.9, 14.81], [7.28, -0.28, 13.95], [6.2, 2.68, 16.41], [4.94, 5.55, 16.97], [8.35, 1.53, 17.31], [7.21, 4.5, 17.8], [7.28, 6.82, 18.76], [7.22, 2.2, 19.4], [4.82, 5.69, 19.51], [4.8, 1.09, 20.1], [4.85, 3.4, 21.1], [8.44, 6.32, 21.68], [7.16, 2.29, 21.88], [5.98, 5.2, 22.44], [6.05, 7.51, 23.44], [6.02, 2.9, 24.06], [8.35, 6.43, 24.2], [8.32, 1.79, 24.77], [8.38, 4.06, 25.82], [7.16, 7.06, 26.36], [2.37, 7.06, 3.68], [3.51, 4.17, 4.32], [1.15, 2.96, 6.07], [2.32, 0.08, 6.65], [3.55, 6.38, 8.43], [-0.04, 3.47, 9.02], [2.31, 2.28, 10.81], [2.36, 6.84, 11.46], [-0.42, 5.67, 13.1], [1.07, 2.66, 13.74], [1.27, 0.42, 17.91], [0.11, 3.36, 18.53], [2.46, 4.54, 20.29], [1.29, 7.46, 20.88], [0.04, 1.14, 22.64], [3.62, 4.06, 23.25], [1.25, 5.24, 24.97], [1.21, 0.69, 25.58], [7.12, 7.06, 3.67], [8.27, 4.17, 4.32], [5.91, 2.97, 6.06], [7.07, 0.07, 6.66], [8.3, 6.4, 8.4], [4.7, 3.51, 8.99], [7.07, 2.28, 10.7], [7.12, 6.95, 11.34], [2.65, 6.73, 16.18], [6.14, 2.64, 13.7], [8.46, 3.88, 15.73], [7.26, 6.68, 16.23], [6.0, 0.48, 17.93], [4.87, 3.34, 18.55], [7.21, 4.56, 20.32], [6.04, 7.46, 20.89], [4.8, 1.15, 22.65], [8.38, 4.06, 23.25], [6.01, 5.25, 24.98], [5.97, 0.7, 25.58], [3.68, 3.77, 15.31]], "top_of_the_easiest_route_A": [[0.09, 6.03, 0.62], [2.33, 2.71, 0.8], [2.41, 7.12, 0.99], [1.09, 3.11, 26.73], [-0.12, 5.99, 26.88], [1.19, 0.91, 28.02], [4.85, 6.03, 0.62], [7.09, 2.71, 0.8], [7.17, 7.12, 0.99], [5.85, 3.11, 26.73], [4.64, 5.99, 26.88], [5.94, 0.91, 28.02], [-0.02, 3.61, 1.32], [1.09, 0.76, 1.96], [3.6, 1.86, 27.32], [2.4, 4.92, 28.02], [4.74, 3.61, 1.32], [5.85, 0.76, 1.96], [8.36, 1.86, 27.32], [7.16, 4.92, 28.02], [2.35, 4.87, 2.13], [3.52, 1.9, 2.77], [0.04, 5.93, 3.02], [1.17, 3.08, 3.51], [1.14, 0.72, 4.5], [1.18, 5.33, 5.13], [3.59, 1.82, 5.28], [3.6, 6.44, 5.85], [3.55, 4.13, 6.86], [-0.04, 1.23, 7.44], [1.24, 5.24, 7.62], [2.42, 2.33, 8.16], [2.38, 0.01, 9.19], [2.36, 4.66, 9.78], [0.01, 1.15, 9.97], [0.07, 5.77, 10.63], [0.21, 3.49, 11.44], [1.4, 0.48, 11.92], [2.48, 4.49, 12.4], [3.76, 1.5, 12.6], [3.3, 8.05, 13.5], [3.33, 1.5, 14.87], [1.23, 4.0, 16.02], [1.37, -0.08, 15.18], [0.41, 1.89, 16.1], [-0.12, 5.63, 17.07], [3.54, 1.58, 17.26], [2.57, 4.39, 17.84], [2.45, 6.69, 18.74], [2.38, 2.17, 19.35], [0.01, 5.67, 19.53], [-0.03, 1.07, 20.11], [0.05, 3.38, 21.08], [3.63, 6.31, 21.7], [2.35, 2.3, 21.87], [1.17, 5.21, 22.43], [1.26, 7.51, 23.44], [1.23, 2.89, 24.06], [3.56, 6.43, 24.21], [3.54, 1.8, 24.78], [3.61, 4.06, 25.83], [2.39, 7.05, 26.37], [7.11, 4.87, 2.14], [8.28, 1.9, 2.77], [4.8, 5.93, 3.02], [5.93, 3.08, 3.52], [5.9, 0.72, 4.5], [5.93, 5.33, 5.13], [8.35, 1.82, 5.28], [8.37, 6.44, 5.85], [8.3, 4.13, 6.85], [4.72, 1.21, 7.45], [6.0, 5.22, 7.63], [7.18, 2.31, 8.24], [7.11, 0.0, 9.22], [7.16, 4.6, 9.8], [4.85, 1.08, 9.97], [4.84, 5.73, 10.48], [4.61, 3.47, 11.59], [5.97, 0.22, 12.28], [6.82, 4.56, 12.3], [8.31, 2.74, 13.15], [8.37, 5.95, 13.79], [7.61, 1.44, 15.25], [5.95, 4.94, 14.94], [5.54, 0.37, 15.03], [5.91, 2.76, 16.41], [4.84, 5.54, 17.05], [8.28, 1.28, 17.64], [7.15, 4.43, 17.76], [7.2, 6.78, 18.75], [7.1, 2.22, 19.45], [4.75, 5.69, 19.54], [4.73, 1.06, 20.09], [4.81, 3.38, 21.12], [8.39, 6.31, 21.69], [7.12, 2.29, 21.91], [5.94, 5.2, 22.44], [6.02, 7.51, 23.44], [5.98, 2.89, 24.08], [8.32, 6.43, 24.2], [8.3, 1.8, 24.78], [8.37, 4.06, 25.82], [7.15, 7.05, 26.37], [2.39, 7.06, 3.67], [3.54, 4.17, 4.31], [1.19, 2.97, 6.05], [2.36, 0.06, 6.64], [3.6, 6.4, 8.39], [0.01, 3.49, 8.97], [2.42, 2.31, 10.66], [4.84, 10.21, 13.75], [2.47, 6.86, 11.32], [3.68, 3.86, 15.57], [1.2, 0.37, 17.94], [0.05, 3.32, 18.47], [2.39, 4.55, 20.3], [1.24, 7.45, 20.88], [0.01, 1.15, 22.65], [3.58, 4.06, 23.25], [1.24, 5.24, 24.97], [1.19, 0.7, 25.58], [7.15, 7.06, 3.67], [8.29, 4.17, 4.31], [5.95, 2.96, 6.07], [7.12, 0.08, 6.65], [8.37, 6.37, 8.41], [4.77, 3.47, 9.01], [7.16, 2.25, 10.85], [7.22, 6.82, 11.36], [4.58, 5.77, 13.03], [5.85, 2.68, 13.78], [8.28, 3.91, 15.48], [7.21, 6.75, 16.18], [5.94, 0.46, 17.85], [4.81, 3.32, 18.58], [7.16, 4.57, 20.32], [5.98, 7.45, 20.88], [4.76, 1.14, 22.64], [8.35, 4.06, 23.25], [5.99, 5.25, 24.97], [5.95, 0.7, 25.58], [2.1, 6.33, 15.18]]}, "notes_on_the_results": {"doubts": ["For Zr in place of Ti, with one Ti vacancy, at the boundary: its highest hop along [1-10] moves 4 atoms at once, by 9.2 Å in all, in a cell only 8.3 Å wide, so its barrier may depend on that width.", "For Zr in place of Ti, with one Ti vacancy, at the boundary: its highest hop along the normal to [1-10] moves 4 atoms at once, by 9.2 Å in all, in a cell only 8.3 Å wide, so its barrier may depend on that width."]}, "run_times": ["search for forms and paths on the learned potential PET-MAD (143 atoms): 8,822 s on 16 vCPUs (AMD EPYC).", "force constants on the learned potential PET-MAD, from which DFT's optimiser starts, 18 runs (143 atoms): 36 to 347 s each on 8 vCPUs (AMD EPYC, Intel Xeon).", "r²SCAN relaxations of forms, paths and saddles in the DFT code, 19 runs (143 atoms): 21 to 242 s each on one H100.", "search for forms and paths on the learned potential PET-MAD, 20 runs (95 to 143 atoms): 3 to 2,521 s each on 8 vCPUs (AMD EPYC, Intel Xeon).", "r²SCAN single point, with a search for lower electronic states, in the DFT code, 5 runs (143 atoms): 33 to 45 s each on one H100.", "PBEsol stresses of the perfect crystal, for its lattice, in the DFT code (6 atoms): 76 s on 16 vCPUs (AMD EPYC).", "PBEsol single point, with a search for lower electronic states, in the DFT code, 4 runs (143 to 144 atoms): 20 to 23 s each on one H100.", "RPBE stresses of the perfect crystal, for its lattice, in the DFT code (6 atoms): 59 s on 16 vCPUs (AMD EPYC).", "RPBE single point, with a search for lower electronic states, in the DFT code, 4 runs (143 to 144 atoms): 17 to 27 s each on one H100.", "r²SCAN single point, with a search for lower electronic states, in the DFT code (144 atoms): 26 s on one H200.", "r²SCAN relaxations of forms, paths and saddles in the DFT code, 10 runs (95 atoms): 194 to 797 s each on 8 vCPUs (AMD EPYC 9755).", "r²SCAN single point, with a search for lower electronic states, in the DFT code, 7 runs (95 to 96 atoms): 278 to 457 s each on 8 vCPUs (AMD EPYC, AMD EPYC 9755).", "PBEsol single point, with a search for lower electronic states, in the DFT code, 4 runs (95 to 96 atoms): 115 to 391 s each on 8 vCPUs (AMD EPYC, AMD EPYC 9755).", "RPBE single point, with a search for lower electronic states, in the DFT code, 4 runs (95 to 96 atoms): 99 to 198 s each on 8 vCPUs (AMD EPYC, AMD EPYC 9755)."]}